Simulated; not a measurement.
{"formula": "BaAgZn", "space_group": "P-6m2", "property": "optical response and colour of a metal", "method": {"name": "r²SCAN", "program": "dft", "known_error": "In our tests on 21 metals, its reflectance near 633 nm missed the measured one by 4 percentage points in the median, but by 19 to 28 in copper, TiN and AuAl₂, and in an earlier test by 38 in VN."}, "notes": ["The spectrum is that of independent particles, without local fields or spin–orbit coupling. The free electrons' damping isn't calculated, but taken as 0.1 eV. The transitions between bands are smeared by 0.1 eV, and their lifetimes, which would smooth peaks and dips, are left out.", "A reflectance is a flat surface's at normal incidence, and the colour is that of its mirror reflection in daylight. They and ε are means over polarisations. The film is free-standing and has that mean ε, and the sunlight is AM1.5G. The sphere is far smaller than the wavelength, and a value for a range is a mean over photon energy.", "r²SCAN puts the filled d bands of Ag too high, so any transitions from them begin too low, in a true metal by some tenths of an eV.", "The lowest plasmon is taken as the first energy at which ε₁ rises through zero with an ε₂ under 2, or under 5 if that zero is sharp. The strongest peak of energy loss can lie far higher."], "caution": "The crystal's structure or ground state is in some doubt; see the notes after the results.", "values": {"unscreened_plasma_energy_of_free_electrons_eV": 4.77, "least_unscreened_plasma_energy_over_polarisations_eV": 3.95, "polarisation_of_plasmon_and_onset": "across c", "lowest_plasmon_eV": 7.44, "interband_onset_eV": null, "reflectance_percent": {"450 nm": 63, "550 nm": 65, "633 nm": 69, "650 nm": 70}, "permittivity_at_633_nm": {"ε1": -12, "ε2": 10}, "interband_ε2": {"0.5 eV": 35, "0.75 eV": 31, "1 eV": 38, "1.25 eV": 22, "1.5 eV": 14, "2 eV": 9.1, "3 eV": 3.1, "5 eV": 3.5}, "plasmonic_quality_−ε1/ε2_at_633_nm": 1.2, "colour_CIELAB": {"L*": 85, "a*": 1, "b*": 3, "C*": 3}, "sunlight_absorbed_by_an_opaque_piece_percent": 31, "daylight_through_a_10_nm_film_percent": 43, "width_of_hyperbolic_range_eV": 0.0, "absorption_of_a_small_sphere_in_water_um2_per_um3": {"400 to 700 nm": 35, "700 to 1350 nm": 6.3}, "mean_interband_ε2_from_800_to_2500_nm": 28}, "structure": {"cell": {"a": 4.698, "c": 4.549}, "sites": [["Ba", "1a", 0, 0, 0], ["Ag", "1d", "1/3", "2/3", 0.5], ["Zn", "1f", "2/3", "1/3", 0.5]], "relaxed_in": "r²SCAN", "starting_structure": "a calculated one from the Alexandria database"}, "ground_state": {"method": "r²SCAN", "program": "dft", "energy_above_hull_meV_per_atom": 20, "magnetic_order": "none"}, "notes_on_the_results": {"notes": ["The free electrons' plasma energy is 4.77 eV (5.1 across c and 3.9 along c). The plasmon is given for light polarised across c, where the crystal conducts best. That polarisation's ε₁ first rises through zero at 4.80 eV, but with an ε₂ of 2.9 that is too damped to count as a plasmon. With such a loss a zero counts only if its width is under a fifth of its energy, and this one's width is 1.45 eV. The lowest zero that is sharp, or has little loss, is the plasmon at 7.44 eV. By axis, the lowest plasmons are: 7.44 eV (a zero at 4.80 eV is too damped) across c and 7.93 eV (a zero at 3.39 eV is too damped) along c.", "Up to 8 eV, the mean ε₂ of the transitions between bands has local peaks of 37 at 1.0 eV and 4.0 at 4.6 eV. For light polarised across c, the ε₂ of the transitions between bands is already over 1 at 0.3 eV, the lowest energy that is looked at, so no onset is given. A clear window, in which it stays under 1 just above the plasmon, is looked for only where the plasmon lies under 5 eV.", "At 633 nm, by axis, ε is −15 + 12i across c and −5.2 + 7.1i along c. Depending on the polarisation, it reflects 76% across c and 57% along c, a contrast of 19 points.", "Between 0.5 and 5 eV, a small sphere of it in water absorbs with its most prominent peak at 3.28 eV, where its cross-section for each volume is 170 μm² per μm³ and ε is −3.3 + 1.5i for the polarisation that absorbs most. The sphere's plasmon needs ε₁ near −3.5 and a small ε₂.", "From 3.82 eV to 4.67 eV, ε₁ is negative for one polarisation and positive for another, and that is the widest of several such stretches. But to count as hyperbolic it has to be larger in size than ε₂ in both, and no such range is 0.05 eV wide. Within that stretch it comes nearest at 4.61 eV, where ε is −0.48 + 3.3i across c and 0.74 + 5.3i along c.", "The remaining notes are on the crystal's structure and ground state.", "Learned potentials relaxed some other structures of this formula and put them higher, and DFT didn't calculate them, so one may still be lower."]}, "run_times": {"this_property": ["r²SCAN single point with independent-particle optics (3 atoms, 810 k-points, 52 bands, k·p interpolation between the k-points): 33 s on 4 vCPUs (AMD EPYC)."]}}